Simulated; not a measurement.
{"formula": "BaSr2CaSb2O", "space_group": "I4mm", "property": "Pockels effect", "method": {"name": "r²SCAN perturbation theory for χ⁽²⁾, the Raman tensors and the Born charges, and r²SCAN+rVV10 finite displacements for the vibrations at Γ, in a clamped cell at 0 K and at low optical frequency", "program": "The DFT code, with our own scripts for combining those by Veithen, Gonze and Ghosez's formula", "known_error": "In our tests on three crystals whose gaps in r²SCAN are under 1.5 eV, CdSe's r was 0.9 times the measured one, GaAs's 1.4 times, and CuCl's had the wrong sign."}, "notes": ["r is in Voigt's notation, with x, y and z along a, b and c. Symmetry gives the entries that aren't listed, and all change sign in the inverted crystal.", "Each largest value is over all polarisations of the light and directions of the field. The field's sense, which isn't given, is the one that makes r positive, and its parts' signs follow that.", "A field E changes the refractive index n by −n³rE/2.", "The values leave out spin–orbit coupling.", "The remaining notes are on the crystal's structure and ground state.", "The gap in r²SCAN+rVV10 is typically 20 to 30% too narrow, by our tests.", "With spin–orbit coupling a gap in r²SCAN+rVV10 is usually too narrow, so it needn't be nearer the real one than the gap without."], "structure": {"cell": {"a": 4.958, "c": 17.539}, "sites": [["Ba", "2a", 0, 0, 0], ["Sr", "4b", 0, 0.5, 0.182], ["Ca", "2a", 0, 0, 0.336], ["Sb", "2a", 0, 0, 0.5421], ["Sb", "2a", 0, 0, 0.8123], ["O", "2a", 0, 0, 0.2039]], "relaxed_in": "r²SCAN+rVV10", "starting_structure": "a calculated one from the Open Quantum Materials Database"}, "values": {"largest_r_pm_per_V": 3.26, "largest_n3r_pm_per_V": 63.6, "largest_n3r_over_the_permittivity_along_the_field_pm_per_V": 4.53, "of_the_largest_r": {"light_polarised": "along c", "field": "along c", "electrons_part_pm_per_V": 1.28, "ions_part_pm_per_V": 1.98, "clamped_permittivity_along_the_field": 14.0, "vibrations_that_give_most": [{"frequency_cm-1": 140, "part_pm_per_V": 0.8, "kinetic_energy": "75% on Sb, 14% on Ba and 11% on Sr"}, {"frequency_cm-1": 302, "part_pm_per_V": 0.78, "kinetic_energy": "88% on O"}, {"frequency_cm-1": 96, "part_pm_per_V": 0.38, "kinetic_energy": "49% on Ba and 44% on Sb"}]}, "r_pm_per_V": {"r33": 3.26, "r13": -2.52, "r51": -2.38}, "electrons_parts_pm_per_V": {"r33": 1.28, "r13": -0.8, "r51": -0.85}, "ions_parts_pm_per_V": {"r33": 1.98, "r13": -1.72, "r51": -1.54}, "refractive_indices_for_light_polarised": {"across c": 2.768, "along c": 2.691}}, "ground_state": {"method": "r²SCAN+rVV10", "program": "dft", "energy_above_hull_meV_per_atom": 80, "magnetic_order": "none"}, "notes_on_the_results": {"notes": ["The electrons' response keeps r²SCAN's own gap, which is about 1.3 eV on its k-mesh, though a mesh can miss the band edges. The cell is clamped, as above its acoustic resonances, so the part that a piezoelectric strain adds is left out.", "The product n³r is largest for about the same light and field as r.", "The ratio of n³r to the clamped permittivity along the field is largest for about the same light and field as r."]}, "run_times": {"this_property": ["r²SCAN DFPT Raman tensors and χ⁽²⁾ with their ground state (7 atoms, 5×5×5 k-mesh, 14×14×14 k-mesh for the density and further k-points of its own for the field's response): 8.5 min on 16 vCPUs (Intel Xeon).", "r²SCAN+rVV10 finite-difference Γ-point phonons with their ground state (7 atoms, 100 k-points): 39 s on 16 vCPUs (Intel Xeon).", "r²SCAN DFPT permittivity and Born charges with their ground state (7 atoms, 100 k-points, 600-point k-mesh for the density and further k-points of its own for the field's response): 55 s on 16 vCPUs (AMD EPYC).", "Together these used 2.7 vCPU-hours."]}}